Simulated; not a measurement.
{"formula": "Y5Sb4Se", "space_group": "Immm", "property": "plasma frequency and Fermi velocity", "method": {"name": "r²SCAN+rVV10", "program": "The DFT code and BoltzTraP2 26.3.1", "known_error": "In our tests on 28 metals, its plasma frequencies missed the measured ones by 13% in the median and were mostly too high, most of all in the magnets Fe and FeSn, at 1.7 and 2.6 times the measured."}, "notes": ["BoltzTraP2 interpolated the bands from 850 irreducible k-points. The sums over the Fermi surface are at 300 K, without spin–orbit coupling. The plasma frequency is Drude's, unscreened. All electrons are taken to have one mean free path λ, which isn't calculated. Correlations that make electrons heavier are left out."], "values": {"plasma_frequency_eV": 3.16, "rms_fermi_velocity_1e5_m_per_s": 7.05, "resistivity_times_mean_free_path_1e-16_ohm_m2": 35.7, "lowest_plasma_frequency_eV": 2.94, "highest_plasma_frequency_eV": 3.33, "resistivity_times_mean_free_path_along_best_axis_1e-16_ohm_m2": 32.9, "resistivity_times_mean_free_path_along_worst_axis_1e-16_ohm_m2": 40.1}, "structure": {"cell": {"a": 4.316, "b": 6.107, "c": 21.553}, "sites": [["Y", "2a", 0, 0, 0], ["Y", "4i", 0, 0, 0.2009], ["Y", "4i", 0, 0, 0.4028], ["Sb", "4j", 0.5, 0, 0.0991], ["Sb", "4j", 0.5, 0, 0.3027], ["Se", "2d", 0.5, 0, 0.5]], "relaxed_in": "r²SCAN+rVV10", "starting_structure": "a calculated one from the Alexandria database"}, "ground_state": {"method": "r²SCAN+rVV10", "program": "dft", "energy_above_hull_meV_per_atom": 4, "magnetic_order": "none"}, "notes_on_the_results": {"notes": ["The plasma frequency is 3.33 eV along b, 3.21 along a and 2.94 along c, with a root mean square of 3.16. On their own k-mesh, these sums have 0.22 states per eV and atom at the Fermi level.", "The resistivity times λ is 32.9 × 10⁻¹⁶ Ω m² along b, 34.9 along a and 40.1 along c, with a harmonic mean of 35.7."]}, "run_times": {"this_property": ["r²SCAN+rVV10 single point with band energies, 7 runs (10 atoms, 160 k-points): from 12 s (bands at 128 k-points) to 35 s (bands at 850 k-points) on 16 vCPUs (AMD EPYC), summing to 2.5 min.", "BoltzTraP2, band interpolation and Boltzmann transport, 4 runs (10 atoms): from 4 s (5 bands, 65 irreducible k-points) to 7 s (6 bands, 850 irreducible k-points) on 4 vCPUs (Intel Xeon), summing to 19 s.", "Together these used 42 vCPU-minutes."]}}